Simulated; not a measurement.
{"formula": "Rb3Sb2Br9", "space_group": "P-3m1", "property": "an insulator's gap by self-consistent GW, the same whatever the starting functional", "method": {"name": "QSGW, starting from the crystal as relaxed in r²SCAN+rVV10", "program": "VASP 6.6.1; our DFT code", "as_run": ["QSGW, by VASP on top of our DFT code's G₀W₀, on the structure that r²SCAN+rVV10 relaxed in our DFT code, without spin–orbit coupling or phonons. Starting from HSE06, the levels and orbitals are iterated in both G and the screening."], "by_quantity": ["band gap, least direct gap: QSGW"], "in_general": "Quasiparticle self-consistent GW iterates the levels and orbitals until they reproduce themselves, so it doesn't depend on the starting functional. Its screening lacks the attraction between electrons and holes and is too weak, so its gaps were 0.55 eV wider than measured ones on average over 154 crystals (Großmann and colleagues, 2025). Spin–orbit coupling and phonons, which both narrow gaps, are left out. Our DFT code calculates the first step and VASP the further cycles. Our own scripts extrapolate the first step in plane waves and k-points, add the cycles' change, corrected for their coarse mesh, and interpolate onto denser bands."}, "notes": ["QSGW, by VASP on top of our DFT code's G₀W₀, on the structure that r²SCAN+rVV10 relaxed in our DFT code, without spin–orbit coupling or phonons. Starting from HSE06, the levels and orbitals are iterated in both G and the screening."], "values": {"band_gap_by_QSGW_in_eV": 3.72, "least_direct_gap_by_QSGW_in_eV": 3.72}, "structure": {"cell": {"a": 7.736, "c": 9.597}, "sites": [["Rb", "1a", 0, 0, 0], ["Rb", "2d", "1/3", "2/3", 0.3329], ["Sb", "2d", "1/3", "2/3", 0.8072], ["Br", "3e", 0.5, 0, 0], ["Br", "6i", 0.1658, 0.8342, 0.6582]], "relaxed_in": "r²SCAN+rVV10", "starting_structure": "a calculated one from the Materials Project"}, "notes_on_the_results": {"notes": ["Band gap by QSGW: 3.72 eV, direct, at Γ. Other k-points, in another valley or along a flat band, lie so near an edge in energy that whether the gap is direct is too close to tell. Taken at face value, the conduction band is 0.02 eV higher at a point near k = (0, 0.26, 0.35) than at Γ. Here k is in the reciprocal axes of the conventional cell.", "Between the two edge states HSE06 gives a gap of 2.33 eV, one step of GW from it gives 3.31 and QSGW gives 3.72.", "Spin–orbit coupling narrows r²SCAN's gap by 0.12 eV, which isn't included."], "on_the_method": {"caveats": ["The numerical error is about ±0.17 eV, its largest part from the cycles' k-mesh."], "uncertainty_of_the_calculation": {"band gap": "0.17 eV"}}}, "run_times": {"this_calculation": ["Our DFT code, G₀W₀@HSE06 quasiparticle energies with their ground state, 2 runs (14 atoms, 1,189 bands, 100 eV screening cutoff): 25 s (9 k-points) and 47 s (18 k-points) on 16 vCPUs (AMD EPYC).", "Our DFT code, G₀W₀@r²SCAN quasiparticle energies with their ground state, 2 runs (14 atoms, 1 k-point): 18 s (1,189 bands, 100 eV screening cutoff) and 42 s (1,326 bands, 105 eV screening cutoff) on 4 vCPUs (Intel Xeon).", "Our DFT code, G₀W₀@r²SCAN quasiparticle energies with their ground state (14 atoms, 1 k-point, 2,505 bands, 165 eV screening cutoff): 18 s on 16 vCPUs (AMD EPYC).", "Our DFT code, G₀W₀@r²SCAN quasiparticle energies with their ground state (14 atoms, 1 k-point, 4,846 bands, 260 eV screening cutoff): 50 s on 60 vCPUs (AMD EPYC).", "Our DFT code, r²SCAN+rVV10 single point with band energies (14 atoms, 18 k-points, bands at 5 k-points): 8 s on 4 vCPUs (Intel Xeon).", "Our DFT code, r²SCAN single point, 2 runs (14 atoms): 11 s (18 k-points) and 17 s (100 k-points) on 4 vCPUs (Intel Xeon).", "Our DFT code, r²SCAN single point with band energies (14 atoms, 18 k-points, bands at 44 k-points): 6 s on 16 vCPUs (AMD EPYC).", "Our DFT code, r²SCAN single point with band energies, 3 runs (14 atoms, 18 k-points): from 9 s (bands at 2 k-points) to 17 s (bands at 16 k-points) on 4 vCPUs (Intel Xeon), summing to 41 s.", "Our DFT code, r²SCAN+SOC single point with band energies (14 atoms, 18 k-points, with a search for the band edges over many further k-points): 10 s on 16 vCPUs (AMD EPYC)."]}}